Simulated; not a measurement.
{"formula": "Cr2O2ClF", "space_group": "Pmm2", "property": "magnetic ground state among collinear orders", "method": {"name": "r²SCAN+U+rVV10 (U = 1 eV on Cr)", "program": "dft", "known_error": "On oxides and halides with a U in our tests, it told rightly whether a magnet has a net moment or is an antiferromagnet in 158 of 184, missed measured ordered moments by 0.3 μB on average, and gave an order to 10 of 11 that really have none. Its competing phases and elements may have used any of our builds. Put on one zero, their energies agreed within 0.13 meV per atom in nine of ten, but about one magnetic run in fifty ended in another state."}, "notes": ["The moments are spins alone, and a site's is that within a sphere whose radius is about 0.4 of its atom's shortest bond.", "A label such as Cr1 counts that element's sites, in the structure's order.", "In our tests on oxides, the gap in r²SCAN with a U missed measured ones by 0.5 eV on average, and was about as often too wide as too narrow."], "caution": "Some of these results are doubtful; see the notes after them.", "structure": {"cell": {"a": 3.083, "b": 3.871, "c": 6.683}, "sites": [["Cr", "1a", 0, 0, 0], ["Cr", "1d", 0.5, 0.5, 0.2543], ["O", "1b", 0, 0.5, 0.0606], ["O", "1c", 0.5, 0, 0.193], ["Cl", "1b", 0, 0.5, 0.5111], ["F", "1c", 0.5, 0, 0.8197]], "relaxed_in": "r²SCAN+U+rVV10 (U = 1 eV on Cr)", "starting_structure": "a calculated one from the Open Quantum Materials Database"}, "values": {"magnetic_order": "ferromagnetic", "kind_of_order_is_decided_in_this_method": false, "net_moment_μB_per_formula_unit": 6.0, "magnetisation_T": 0.88, "site_moments_μB": {"Cr1": 2.47, "Cr2": 2.45}, "list_of_orders": [{"order": "parallel spins", "energy_meV_per_magnetic_atom": 0}, {"order": "spins opposed in none of the Cr1–Cr2 pairs at 3.00 Å, none of the Cr1–Cr1 pairs at 3.08 Å, none at 3.87 Å, none of the Cr2–Cr2 pairs at 3.87 Å and all of the Cr1–Cr2 pairs at 5.56 Å", "energy_meV_per_magnetic_atom": 0.2}, {"order": "spins opposed in half of the Cr1–Cr2 pairs at 3.00 Å, none of the Cr1–Cr1 pairs at 3.08 Å, none at 3.87 Å, none of the Cr2–Cr2 pairs at 3.87 Å and half of the Cr1–Cr2 pairs at 5.56 Å", "energy_meV_per_magnetic_atom": 3.2}, {"order": "spins opposed in half of the Cr1–Cr2 pairs at 3.00 Å, none of the Cr1–Cr1 pairs at 3.08 Å, all at 3.87 Å, all of the Cr2–Cr2 pairs at 3.87 Å and half of the Cr1–Cr2 pairs at 5.56 Å", "energy_meV_per_magnetic_atom": 23}]}, "ground_state": {"method": "r²SCAN+U+rVV10", "program": "dft", "energy_above_hull_meV_per_atom": 51}, "notes_on_the_results": {"notes": ["By their coarse meshes of k-points, the list's energies can be several meV off.", "The magnetic order is undecided, since the lowest states are too close to rank with confidence. One of them has opposed spins and no net moment, and the values are for another. The pairs that O bridges at over 140° are Cr–O–Cr at 3.87 Å (156°).", "This is the lowest state found from 14 collinear starts. The list's distances and energies, per Cr, are from rougher runs with fewer k-points, on the structure relaxed from parallel spins. With the full k-points, and relaxed only where that promised a gain, the best other state lies 0.2 meV per Cr higher. The list leaves out further states, from +4.3 up."]}}